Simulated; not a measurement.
{"series": "Loss of OtBu from P(OtBu)Z2 as a radical, in the gas", "what_changes": "the ligand Z, which stays", "about": "These values are gathered from the members' own records, and the series may have further members that aren't given here. A pair of members is compared in the methods that have both. The methods disagree on it if two put it in opposite orders, each by more than any stated margin, and it's otherwise too close to tell if one is within that margin. Signs are counted likewise. A percentage is null where the mean size is within the margin. Agreement between methods doesn't show that they're right.", "quantities": [{"quantity": "the reaction's enthalpy at 298 K, in kJ/mol", "methods_and_checks": ["Single points, in Gaussian bases, on PBE0-D3(BJ) structures, with shared vibrational and spin–orbit terms. CCSD(T) is in a triple-zeta basis, with MP2's correction to quadruple zeta. A member may never have been made. The check that follows covers only the members that are marked as within it. On 36 measured main-group bond enthalpies (nearly all to H, halogens or alkyls, and none of them to Ga or In), ωB97M-V is off by a mean of 10 kJ/mol (3.1%), and passes the marks that were set beforehand."], "members": [{"member": "PH2(OtBu) (Z = H)", "ωB97M-V": 331.9, "PBE0-D3(BJ)": 312.4, "r²SCAN-D4": 300.6, "ωB97M(2)": 334.8, "CCSD(T)": 330.3}, {"member": "PMe2(OtBu) (Z = Me)", "ωB97M-V": 360.9, "PBE0-D3(BJ)": 337.5, "r²SCAN-D4": 328.5, "ωB97M(2)": 364.8, "CCSD(T)": 361.1}, {"member": "PCl2(OtBu) (Z = Cl)", "ωB97M-V": 361.5, "PBE0-D3(BJ)": 339.0, "r²SCAN-D4": 332.6, "ωB97M(2)": 365.3, "CCSD(T)": 361.6}, {"member": "P(OtBu)3 (Z = OtBu, tert-butoxo)", "ωB97M-V": 384.6, "PBE0-D3(BJ)": 357.9, "r²SCAN-D4": 351.1, "ωB97M(2)": 386.0, "CCSD(T)": 386.9}], "agreement": {"margin": 4.0, "all methods": {"on_each_member's_sign": {"agree": 4, "disagree": 0}, "on_each_pair's_order": {"agree": 5, "disagree": 0, "too_close_to_tell": 1}}, "PBE0-D3(BJ) against ωB97M-V": {"on_each_member's_sign": {"agree": 4, "disagree": 0}, "on_each_pair's_order": {"agree": 5, "disagree": 0, "too_close_to_tell": 1}, "mean_difference": -23.0, "mean_absolute_difference_as_percent_of_the_mean_size": 6.4, "mean_absolute_difference_in_changes_between_members_as_percent_of_their_mean_size": 14.2}, "r²SCAN-D4 against ωB97M-V": {"on_each_member's_sign": {"agree": 4, "disagree": 0}, "on_each_pair's_order": {"agree": 5, "disagree": 0, "too_close_to_tell": 1}, "mean_difference": -31.5, "mean_absolute_difference_as_percent_of_the_mean_size": 8.8, "mean_absolute_difference_in_changes_between_members_as_percent_of_their_mean_size": 9.4}, "ωB97M(2) against ωB97M-V": {"on_each_member's_sign": {"agree": 4, "disagree": 0}, "on_each_pair's_order": {"agree": 5, "disagree": 0, "too_close_to_tell": 1}, "mean_difference": 3.0, "mean_absolute_difference_as_percent_of_the_mean_size": 0.8, "mean_absolute_difference_in_changes_between_members_as_percent_of_their_mean_size": 5.3}, "CCSD(T) against ωB97M-V": {"on_each_member's_sign": {"agree": 4, "disagree": 0}, "on_each_pair's_order": {"agree": 5, "disagree": 0, "too_close_to_tell": 1}, "mean_difference": 0.25, "mean_absolute_difference_as_percent_of_the_mean_size": 0.3, "mean_absolute_difference_in_changes_between_members_as_percent_of_their_mean_size": 7.4}}}, {"quantity": "the length of the bond that breaks, in Å", "methods_and_checks": ["Relaxed in PBE0-D3(BJ), in the DFT code. On 33 measured gas-phase bond lengths, PBE0-D3(BJ) is off by a mean of 0.009 Å (0.5%), and passes the marks that were set beforehand."], "members": [{"member": "PH2(OtBu) (Z = H)", "PBE0-D3(BJ)": 1.629}, {"member": "PMe2(OtBu) (Z = Me)", "PBE0-D3(BJ)": 1.654}, {"member": "PCl2(OtBu) (Z = Cl)", "PBE0-D3(BJ)": 1.574}, {"member": "P(OtBu)3 (Z = OtBu, tert-butoxo)", "PBE0-D3(BJ)": 1.64}]}]}